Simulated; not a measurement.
{"formula": "Be2SeS", "space_group": "I-42d", "property": "vacancy", "of": {"defect": "S vacancy", "charge": 0}, "method": {"name": "r²SCAN supercell, relaxed in a fixed cell", "program": "dft", "known_error": "In 25 pure metals the vacancy's energy was 0.3 eV from the measured one on average and up to 1.1 eV off, and five vacancies other than O's in compounds with a gap were 0.2 to 1.1 eV too low; no alloy or metallic compound was checked, and of magnetic compounds only two oxides, whose O vacancies were 0.3 and 0.9 eV too high."}, "notes": ["It is in a supercell of 64 atoms that repeats every 10.0 Å.", "In the compound the chemical potential of S is at most its element's, and wherever it is lower, the vacancy costs less by as much.", "Only the neutral defect was calculated, though in a crystal with a gap a charged one may cost less.", "The remaining notes are on the crystal's structure and ground state.", "The gap in r²SCAN is typically 20 to 30% too narrow, by our tests."], "values": {"formation_energy_with_its_atom_put_in_its_element_eV": 5.49, "the_same_with_no_atom_moved_eV": 5.6, "element_as": "orthorhombic S₈ (space group Fddd)", "change_of_net_moment_muB": 0.0}, "structure": {"cell": {"a": 5.015, "c": 10.022}, "sites": [["Be", "8d", 0.268, 0.25, 0.125], ["Se", "4a", 0, 0, 0], ["S", "4b", 0, 0, 0.5]], "relaxed_in": "r²SCAN", "starting_structure": "a calculated one from the Alexandria database"}, "ground_state": {"method": "r²SCAN", "program": "dft", "energy_above_hull_meV_per_atom": 10, "magnetic_order": "none"}, "notes_on_the_results": {"notes": ["Relaxing moves the nearest atoms: 4 Be by 0.12 Å inwards.", "The crystal's gap in r²SCAN is 3.27 eV, and the vacancy leaves 2.0 electrons in it, about 0.9 eV above the valence band.", "A learned potential (PET-OMat) gave DFT its first guess, and found no other low minimum by pushing the atoms around this vacancy."]}, "run_times": {"this_property": ["The learned potential PET-OMat, relaxations of a supercell with a vacancy (63 atoms, 1 defect position): 33 s on 16 vCPUs (AMD EPYC).", "r²SCAN relaxation in a fixed cell, 2 runs (9 k-points, 4 steps): 8 s (64 atoms) and 12 s (63 atoms) on 16 vCPUs.", "r²SCAN single point, 3 runs (63 atoms): from 14 s (16 k-points) to 30 s (9 k-points, spin-polarised) on 16 vCPUs (Intel Xeon), summing to 72 s.", "r²SCAN single point, 3 runs: from 7 s (8 atoms, 128 k-points) to 31 s (63 atoms, 9 k-points) on 4 vCPUs (Intel Xeon), summing to 45 s.", "Together these used 36 vCPU-minutes.", "Its runs, timed or not, include those on the perfect crystal, but not any shared ones behind its element's energy."]}}